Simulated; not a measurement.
{"formula": "CaW(PO4)2", "space_group": "C2/m", "property": "orbital make-up of the electronic states", "method": {"name": "r²SCAN+U (U = 3 eV on W), with Löwdin's projections of the states", "program": "our DFT code", "known_error": "In our tests on eleven compounds of Cr to Ni, VASP's U, which acts on other orbitals than our DFT code's, gave the d states 1 to 9 points more of the valence edge, in one made the lowest empty state another band's, and moved the d states' centre up by up to 0.4 eV and the anion's p down by up to 0.6 in the five where those were compared, while another choice of orbitals often changes a share by 10 to 60% of itself."}, "notes": ["Our DFT code projects the states on free atoms' orbitals, made orthogonal by Löwdin's method, and our own script averages over energy, so counts and shares are approximate.", "A shell's centre is the mean energy of the middle 80% of its filled states, over all its element's atoms, and its marks are the means around their 10% and 90% points. Its count includes its share of the bonds, so a formally empty shell has one too.", "What a shell has below the lowest energy that is counted, as in the 2s bands of N, O and F, is left out, so its count can be short.", "Energies are from the valence-band top, and states are counted down to −12 eV. A shell may have gaps between its marks, so its centre is a mean and needn't be a level. Weight in a distant band can pull a mark far out, and the centre too.", "The U lowers the filled states of the shell that it acts on and raises the empty ones, so these figures depend on its size.", "The shares of the highest filled and the lowest empty state are means over any states that are degenerate with them. Those within 0.3 eV can differ, since a flatter band nearby can outweigh that state.", "The rest of the states lies in shells that aren't named, such as most elements' outer s, or in no orbital, as between the atoms. Most metals' empty p shells aren't projected on, so their neighbours' counts and shares take in part of that weight.", "The empty d shell of Ca is projected on for the shares, and not for the counts.", "The d shell of Ca is wide enough to take in part of the neighbours' states, so its weight in the filled states can be too high.", "These states are calculated without spin–orbit coupling, which would split W 5d.", "The remaining notes are on the crystal's structure and ground state.", "The gap in r²SCAN+U may be too narrow, but a U on Mo or W can also open a gap in a crystal that is really a metal.", "The magnetic orders were compared without spin–orbit coupling, which is strong on W, and can change which is lowest.", "r²SCAN+U can choose the wrong magnetic order, or give one to a crystal that really has none."], "caution": "The crystal's structure or ground state is in some doubt; see the notes after the results.", "values": {"filled_shells": {"W 5d": {"electrons_per_atom": 3.5, "centre_eV": -4.1, "lower_mark_eV": -8.7, "upper_mark_eV": -0.2}, "P 3p": {"electrons_per_atom": 1.0, "centre_eV": -6.74, "lower_mark_eV": -8.4, "upper_mark_eV": -3.8}, "O 2p": {"electrons_per_atom": 5.0, "centre_eV": -4.57, "lower_mark_eV": -8.2, "upper_mark_eV": -2.3}}, "shares_within_0.3_eV_of_the_valence_band_top_percent": {"W 5d": 55, "O 2p": 39, "P 3p": 1, "the rest": 4}, "shares_within_0.3_eV_of_the_conduction_band_bottom_percent": {"W 5d": 75, "O 2p": 20, "P 3p": 2, "the rest": 3}, "shares_of_the_highest_filled_state_percent": {"W 5d": 54, "O 2p": 42, "P 3p": 1, "the rest": 3}, "shares_of_the_lowest_empty_state_percent": {"W 5d": 76, "O 2p": 17, "P 3p": 3, "the rest": 4}}, "structure": {"cell": {"a": 7.986, "b": 5.323, "c": 7.121, "beta": 91.7}, "sites": [["Ca", "2a", 0, 0, 0], ["W", "2c", 0, 0, 0.5], ["P", "4i", 0.3624, 0, 0.731], ["O", "4i", 0.2431, 0, 0.5558], ["O", "4i", 0.2803, 0, 0.917], ["O", "8j", 0.0273, 0.2601, 0.2859]], "relaxed_in": "r²SCAN+U (U = 3 eV on W)", "starting_structure": "a guess, made by putting other elements into a known structure and scaling its cell"}, "ground_state": {"method": "r²SCAN+U", "program": "our DFT code", "energy_above_hull_meV_per_atom": 5, "magnetic_order": "antiferromagnetic"}, "notes_on_the_results": {"notes": ["The remaining notes are on the crystal's structure and ground state.", "The lowest calculated mixture of competing phases rests on the fitted energy of W, with which that metal's compounds are usually off by 0.1 eV for each of its atoms, and seldom by over 0.3. Alloys and other metal-rich compounds of W are left out in r²SCAN+U, and one of them might lower the mixture.", "The electrons with a U may settle in several states, and this is the lowest that a search found in this cell."]}, "run_times": {"this_property": ["Our DFT code, r²SCAN+U single point with density of states, 2 runs (24 atoms, 96 k-points, 832-point k-mesh for the density of states, spin-polarised): 2.0 to 2.3 min each on 16 vCPUs (AMD EPYC).", "Of these, the runs added for the analysis of the shells (methods run: r²SCAN+U) used 37 vCPU-minutes.", "Of these, the runs added for the analysis of the band edges (methods run: r²SCAN+U) used 31 vCPU-minutes.", "A calculation may also rest on runs that weren't added for it."]}}